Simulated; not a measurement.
{"formula": "C10H10Br4Cl2N2O2U", "space_group": "P-1", "property": "refractive index and optical absorption", "method": {"name": "r²SCAN with spin–orbit coupling, by independent particles, with the shift that would give HSE06's gap without the coupling, and without excitons, local fields or phonons", "program": "dft", "known_error": "In our tests it missed 15 measured gaps of compounds of Tl, Pb or Bi by 0.4 eV on average, mostly too low, and eight refractive indices were 4% too high."}, "notes": ["Each transition is smeared by 0.1 eV, which limits how well an onset is placed.", "The onsets rest on HSE06's gap, which is too narrow in such crystals, and leave out excitons, which lower a real edge and so take back much of that error, or reverse it. In our two tests, that gap lay 0.3 and 0.4 eV above the measured edge of absorption.", "The remaining notes are on the crystal's structure and ground state.", "In a crystal of molecules, the gap in r²SCAN+rVV10 was typically 35 to 45% narrower than by G₀W₀ in our tests.", "With spin–orbit coupling a gap in r²SCAN+rVV10 is usually too narrow, so it needn't be nearer the real one than the gap without."], "values": {"refractive_index_at_long_wavelengths": 1.78, "electronic_permittivity": 3.17, "refractive_index_at_589_nm": 1.83, "refractive_index_at_589_nm_by_polarisation": {"at 27° from a": 1.67, "at 43° from b": 1.84, "at 47° from b": 1.96}, "birefringence_at_long_wavelengths": 0.256, "birefringence_at_589_nm": 0.282, "abbe_number": 22, "onset_of_direct_absorption_at_1_per_μm_eV": 3.54, "onset_above_band_gap_eV": 0.04, "onset_of_direct_absorption_at_10_per_μm_eV": 4.47, "direct_absorption_at_589_nm_per_μm": 0, "efficiency_of_an_ideal_solar_cell_0.5_μm_thick_by_direct_absorption_percent": 1.0}, "structure": {"cell": {"a": 6.937, "b": 8.105, "c": 9.148, "alpha": 89.42, "beta": 73.84, "gamma": 71.41}, "sites": [["N", "2i", 0.4613, 0.7453, 0.2147], ["H", "2i", 0.1167, 0.7486, 0.5524], ["H", "2i", 0.2558, 0.9496, 0.3717], ["H", "2i", 0.3314, 0.4635, 0.9389], ["H", "2i", 0.454, 0.6823, 0.7737], ["H", "2i", 0.4862, 0.1699, 0.8564], ["U", "1a", 0, 0, 0], ["C", "2i", 0.2357, 0.698, 0.4439], ["C", "2i", 0.3104, 0.8095, 0.347], ["C", "2i", 0.3216, 0.5197, 0.3997], ["C", "2i", 0.4537, 0.4261, 0.8304], ["C", "2i", 0.4778, 0.4561, 0.261], ["O", "2i", 0.1929, 0.7986, 0.0125], ["Br", "2i", 0.214, 0.1847, 0.1241], ["Br", "2i", 0.2452, 0.0174, 0.7029], ["Cl", "2i", 0.2424, 0.3744, 0.5186]], "relaxed_in": "r²SCAN+rVV10", "starting_structure": "a measured one from the Crystallography Open Database"}, "ground_state": {"method": "r²SCAN+rVV10", "program": "dft", "energy_above_hull_meV_per_atom": 193, "magnetic_order": "none"}, "notes_on_the_results": {"notes": ["Every transition is moved up by 1.42 eV, which without the coupling would make the least direct gap 3.77 eV, as in HSE06. The coupling narrows r²SCAN's least direct gap by 0.22 eV, to 2.13 eV, which the shift makes 3.54 eV. It narrows r²SCAN's band gap by 0.23 eV, and the same change turns the 3.73 eV in HSE06 into 3.50 eV.", "Some polarisation reaches 1 per μm at 3.54 eV, and at 4.49 eV all of them do, a spread of 0.95 eV. The first polarisation lies nearly perpendicular to the ab plane and the last at 46° from b, 87° apart.", "Up to 11 eV, the mean ε₂, smoothed by 0.1 eV, has 5 peaks, of which the lowest in energy and the most prominent are 0.77 at 4.0 eV, 4.1 at 6.1 eV, 2.4 at 7.5 eV and 3.1 at 9.3 eV.", "Without the coupling, by the same functional and shift, absorption would reach 1 per μm at 3.85 eV, which is 0.12 eV above its band gap of 3.73 eV; the spread between polarisations would be 0.96 eV; the index at 589 nm would be 1.83; the Abbe number would be 22.7; a film's efficiency would be 0.2%.", "Local fields, which are strong in a molecule or a molecular ion, would lower the index most along its bonds, and can halve the birefringence, though they hardly changed a carbonate's. With an empty 5f shell, the real absorption can begin far under HSE06's gap. UO₃'s begins about 1 eV under it (Wei et al., Chem. Sci. 16, 6744, 2025), and uranyl salts absorb from 2.5 eV (Skrodzki et al., Sci. Rep. 8, 11629, 2018), though our HSE06 gives UO₂F₂ a gap of 5.0 eV. r²SCAN misplaces the f levels of uranium, so the transitions from or to them are unreliable.", "A uranyl group also absorbs light from about 2.5 eV (Skrodzki et al., 2018, Sci. Rep. 8, 11629), by an excitation within the group, which a band gap leaves out.", "HSE06's own gap with the coupling is 3.36 eV, where this spectrum takes 3.50."]}, "run_times": {"this_property": ["r²SCAN single point, 2 runs (31 atoms): 5 s (24 k-points) and 22 s (90 k-points) on 16 vCPUs.", "r²SCAN single point with band energies, 3 runs (31 atoms, 24 k-points): from 14 s (bands at 52 k-points) to 22 s (bands at 94 k-points) on 16 vCPUs (Intel Xeon), summing to 51 s.", "HSE06 single point with band energies (31 atoms, 24 k-points, bands at 6 k-points): 6.2 min on 32 vCPUs (Intel Xeon).", "r²SCAN+SOC single point with band energies (31 atoms, 24 k-points, with a search for the band edges over many further k-points): 30 s on 16 vCPUs (Intel Xeon).", "r²SCAN+SOC single point with independent-particle optics (31 atoms, 36 k-points, 288-point k-mesh for the optics, 220 empty bands): 44 min on 32 vCPUs (Intel Xeon).", "r²SCAN single point with independent-particle optics, 2 runs (31 atoms, 174 bands): 49 s (40 k-points, k·p interpolation between the k-points) and 56 s (36 k-points, 288-point k-mesh for the optics) on 16 vCPUs (Intel Xeon).", "Together these used 28 vCPU-hours."]}}